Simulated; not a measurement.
{"formula": "Tl2SrPbO6", "space_group": "R3", "property": "refractive index and optical absorption", "method": {"name": "r²SCAN by independent particles, moved to HSE06's gap, without excitons, local fields, phonons or spin–orbit coupling", "program": "dft", "known_error": "In our tests on 54 crystals with direct gaps over 1.2 eV, it missed the refractive index measured below the gap by 3% on average, while Abbe numbers were about a quarter too high, and absorption near the edge was often only half the measured."}, "caution": "Some of these results are doubtful; see the notes after them.", "structure": {"cell": {"a": 5.851, "c": 15.316}, "sites": [["Tl", "3a", 0, 0, 0], ["Tl", "3a", 0, 0, 0.4953], ["Sr", "3a", 0, 0, 0.223], ["Pb", "3a", 0, 0, 0.7084], ["O", "9b", 0.0243, 0.3494, 0.7694], ["O", "9b", 0.0344, 0.742, 0.6097]], "relaxed_in": "r²SCAN", "starting_structure": "a calculated one from the Alexandria database"}, "values": {"refractive_index_at_long_wavelengths": 2.39, "electronic_permittivity": 5.73, "refractive_index_at_589_nm": 2.64, "refractive_index_at_589_nm_by_polarisation": {"across c": 2.68, "along c": 2.55}, "birefringence_at_long_wavelengths": 0.069, "birefringence_at_589_nm": 0.132, "abbe_number": null, "onset_of_direct_absorption_at_1_per_μm_eV": 1.59, "onset_above_band_gap_eV": 0.6, "onset_of_direct_absorption_at_10_per_μm_eV": 2.2, "direct_absorption_at_589_nm_per_μm": 9.0, "efficiency_of_an_ideal_solar_cell_0.5_μm_thick_by_direct_absorption_percent": 18.7}, "ground_state": {"method": "r²SCAN", "program": "dft", "energy_above_hull_meV_per_atom": 41, "magnetic_order": "none"}, "notes_on_the_results": {"notes": ["Every transition is moved up by 0.62 eV, which makes the least direct gap 1.00 eV, as in HSE06. That is also its band gap, to within 0.02 eV.", "The transition across r²SCAN's least direct gap, at Γ, is weak: its Kane energy 2|p|²/m is 0.02 eV, as a mean over polarisations (0.03 across c and 0.00 along c). That is summed over the 2 transitions within about 0.03 eV of the lowest. The first transition at that point whose mean Kane energy is 1 eV or more lies 0.61 eV higher.", "Direct absorption that is under 1 per μm, but can still matter in a thick piece, begins at the least direct gap of 1.00 eV.", "The polarisations' onsets lie close together: their spread, from where one reaches 1 per μm to where all do, is 0.02 eV.", "Up to 8 eV, the mean ε₂, smoothed by 0.1 eV, has peaks of 4.6 at 4.6 eV and 3.2 at 6.4 eV.", "Light of 589 nm lies above the direct gap, so the index there is the real part of a complex one, which we haven't tested and which can change fast with the wavelength. The mean index doesn't rise from 656 nm to 486, where it is 2.72 and 2.53, so it has no Abbe number.", "Sunlight (AM1.5G) offers 49.0 mA/cm² above the band gap of 0.99 eV, of which a film 500 nm thick on a mirror, with no reflection at its front, absorbs 29.8. With only the radiative loss of a perfect absorber with that gap, a film's efficiency would be 18.7%. That is as uncertain as the absorption near the edge.", "The shift exceeds the gap that it corrects, so the strength of the absorption near the edge is uncertain. If p, d or f levels of Tl and Pb form a band edge, spin–orbit coupling mixes them, which can brighten a weak or forbidden transition, though not one that parity forbids.", "The onsets share the error of HSE06's gap. In our tests on 27 semiconductors to which it gave under 1 eV, HSE06 missed the measured gap by 0.2 eV on average.", "The remaining notes are on the crystal's structure and ground state.", "In r²SCAN, a gap as narrow as this crystal's is often half the real one, or less."]}, "run_times": {"this_property": ["HSE06 single point with band energies (10 atoms, 100 k-points, bands at 5 k-points): 18 s on 16 vCPUs (AMD EPYC).", "r²SCAN single point with independent-particle optics (10 atoms, 6×6×6 k-mesh, 81 bands, k·p interpolation between the k-points): 55 s on 4 vCPUs (Intel Xeon).", "r²SCAN single point with independent-particle optics (10 atoms, 6×6×6 k-mesh, 1 k-point for the optics, 18 empty bands): 22 s on 4 vCPUs (Intel Xeon).", "Together these used 9.9 vCPU-minutes."]}}